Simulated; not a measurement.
{"formula": "Fe2Co3Ir4", "space_group": "C2/m", "property": "magnetocrystalline anisotropy and orbital moments", "method": {"name": "r²SCAN with spin–orbit coupling, in the projected form, by second variation, summed by tetrahedra, without the spins' canting", "program": "dft", "known_error": "On 20 ferromagnetic metals in our tests, given their measured structures and orders, it had the measured easy direction for 16 and the anisotropy constant within a factor of two for 10, but another order can reverse its sign. r²SCAN has no unique form for spins that can tilt. On 60 random magnets with small cells, in the DFT code but with smearing, older PAW data and coarser k-meshes, the spin–orbit part in its multicollinear form, which we trust less, differed from the projected form's by a median of 21%, and had the other sign for 6."}, "notes": ["The anisotropy is for 0 K, and includes the dipolar energy. We haven't tested the orbital moments against measurements.", "An element's sites are numbered as they come in the structure.", "The remaining notes are on the crystal's structure and ground state.", "r²SCAN puts the magnetic metals Cr, Fe and Co too low in energy beside many of their compounds, so one that has been made can seem unstable, most of all where that element is among its competing phases.", "r²SCAN can give a metal moments that are too large, or that the real one lacks, and can choose the wrong order."], "caution": "Some of these results are doubtful; see the notes after them.", "structure": {"cell": {"a": 13.604, "b": 2.696, "c": 6.922, "beta": 114.57}, "sites": [["Fe", "4i", 0.3383, 0, 0.0124], ["Co", "2a", 0, 0, 0], ["Co", "4i", 0.1491, 0, 0.6796], ["Ir", "4i", 0.1873, 0, 0.325], ["Ir", "4i", 0.479, 0, 0.6666]], "relaxed_in": "r²SCAN", "starting_structure": "a calculated one from the Alexandria database"}, "values": {"anisotropy_constant_MJ_per_m3": 0.095, "anisotropy_energy_meV_per_magnetic_atom": 0.014, "hard_axis": "[1 0 0.93]", "direction_is_clear_of_the_k_point_error": false, "spin_magnetisation_T": 1.27, "orbital_moments_μB": {"spins along b": {"Fe": 0.081, "Co1": 0.069, "Co2": 0.074, "Ir1": -0.009, "Ir2": -0.002}, "spins along [−0.04 0 1]": {"Fe": 0.068, "Co1": 0.096, "Co2": 0.089, "Ir1": -0.001, "Ir2": 0.025}}}, "ground_state": {"method": "r²SCAN", "program": "dft", "energy_above_hull_meV_per_atom": 95, "magnetic_order": "ferromagnetic"}, "notes_on_the_results": {"notes": ["Spin–orbit coupling is added to the collinear state by second variation. In r²SCAN the spin moments within atomic spheres are Fe 3.16, Co1 1.81, Co2 1.94, Ir1 0.22, Ir2 0.34 μB. The magnetic atoms are taken to be those of Fe, Co1 and Co2.", "The easiest direction comes out as b. Spins along [−0.04 0 1] cost 0.014 meV per magnetic atom more, and along [1 0 0.93], the hardest, 1.357. The barrier between the first two is K = 0.09 MJ/m³, to within about 0.28 from the k-points and how they are summed. K is too near its error, so which direction is easier isn't settled.", "In meV per magnetic atom, the energy along [−0.04 0 1] less that along b is made of −0.096 from spin–orbit coupling in second variation with smearing, +0.080 from removing the smearing and +0.030 from the dipolar fields between the atoms (without a sample's shape). Half the change in each element's spin–orbit energy is Fe +0.107, Co +0.237, Ir −0.527. That splits what two elements cause together equally between them, and would add up to the first part if second order were exact. Here the shares add up to −0.184, which is far from it, so they are at best a rough guide to which element causes the anisotropy.", "Orbital moments are means over a site's atoms, projected on orthogonalised (Löwdin) atomic orbitals, in second variation, and positive where parallel to the atom's spin.", "The anisotropy field 2|K|/M would be 0.188 T and the hardness 0.27, but no field, magnetic hardness or energy product is given as a value, since K's sign isn't settled.", "The elements' parts nearly cancel, so second variation may be far off a self-consistent result.", "The dipolar part is summed over the spin density of the run without spin–orbit coupling. It leaves out each atom's field on itself, taking an atom to be all the points that lie nearest to it. With touching spheres as the atoms, it would be +0.0293 meV per magnetic atom, in place of +0.0299.", "In its projected form, r²SCAN sees the spin density only along the direction that is being tested, so a tilt of the spins away from that direction has no exchange field. Symmetry lets the spins cant when they lie along some of these directions. The projected form leaves out the energy of that canting, which can exceed the whole anisotropy, and reverse its sign.", "The finest k-mesh has 10,935 points. The directions' energies are summed on it by tetrahedra, which have no smearing but converge more slowly with the k-mesh. The density, the spin and orbital moments and the elements' shares have a Gaussian smearing of 0.1 eV. The PAW data and the cutoff, of 627 eV, are the defaults of the DFT code."]}, "run_times": {"this_property": ["r²SCAN single point (9 atoms, 405 k-points, spin-polarised): 22 s on 8 vCPUs (Intel Xeon).", "NumPy and SciPy, dipolar sum over the spin density: 3 s on 8 vCPUs (Intel Xeon).", "r²SCAN single point with force-theorem magnetic anisotropy, continued from the converged state, 2 runs (9 atoms, 405 k-points, spin-polarised): 5.4 min (3,240-point k-mesh for the non-self-consistent bands) and 16 min (10,935-point k-mesh for the non-self-consistent bands) on 8 vCPUs (Intel Xeon).", "Together these used 2.8 vCPU-hours."]}}